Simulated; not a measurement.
{"formula": "MnV2S4", "space_group": "C2/m", "property": "relaxed structure and formation energy", "method": {"name": "r²SCAN", "program": "dft", "known_error": "On compounds other than oxides and halides in our tests, it missed measured formation enthalpies by 0.06 eV per atom and volumes by 1.6% on average. Its competing phases and elements may have used any of our builds. Put on one zero, their energies agreed within 0.13 meV per atom in nine of ten, but about one magnetic run in fifty ended in another state."}, "notes": ["A learned potential took the relaxation's first steps, and DFT finished it. No distortion of lower symmetry was looked for, except any that an order of spins or orbitals brings, so the crystal may be unstable against one.", "The hull is built from a list of measured and predicted phases of these elements, in the same method. Most of those were relaxed by a learned potential and then loosely by DFT, which in a few left the potential's cell as it was.", "In our tests the cohesive energies of 22 transition metals missed by 0.4 eV per atom on average, and a compound carries its elements' errors in proportion.", "A label such as S1 counts that element's sites, in the structure's order.", "r²SCAN can choose the wrong magnetic order, or give one to a crystal that really has none."], "caution": "Some of these results are doubtful; see the notes after them.", "values": {"formation_energy_eV_per_atom": -1.202, "energy_above_hull_meV_per_atom": 1, "cohesive_energy_eV_per_atom": 4.69, "band_gap_eV": 0.27, "gap_is_direct": false, "least_direct_gap_eV": 0.39, "density_g_per_cm3": 3.9, "volume_Å3_per_atom": 17.33, "magnetic_order": "ferrimagnetic", "kind_of_order_is_decided_in_this_method": true, "net_moment_μB_per_formula_unit": 1.0, "dimensions_of_bonding": 3, "is_polar": false, "nearest_neighbours_Å": {"V–S": 2.34, "Mn–S": 2.52}, "neighbours": {"Mn": "6 S (2 at 2.52 and 4 at 2.56 Å) and 2 V at 3.03 Å [MnS₆ octahedron, angles 85 to 95°]", "V": "6 S at 2.34 to 2.51 Å, 1 Mn at 3.03 Å and 2 V at 3.09 Å [VS₆ octahedron, angles 81 to 98°]", "S1": "3 V (1 at 2.34 and 2 at 2.38 Å) and 1 Mn at 2.52 Å", "S2": "3 V (1 at 2.49 and 2 at 2.51 Å) and 2 Mn at 2.56 Å"}, "shortest_distances_of_other_pairs_Å": {"Mn–Mn": 3.51}, "lowest_mixture_of_other_formulas": [{"formula": "V5S8", "space_group": "C2/m", "share_of_atoms": 0.464, "formation_energy_eV_per_atom": -1.2, "structure_is_from": "the Materials Project"}, {"formula": "MnS", "space_group": "F-43m", "share_of_atoms": 0.286, "formation_energy_eV_per_atom": -1.12, "structure_is_from": "the Materials Project"}, {"formula": "V3S4", "space_group": "C2/m", "share_of_atoms": 0.25, "formation_energy_eV_per_atom": -1.304, "structure_is_from": "the Materials Project"}], "energy_above_that_mixture_meV_per_atom": 1}, "structure": {"cell": {"a": 12.889, "b": 3.509, "c": 5.915, "beta": 114.91}, "sites": [["Mn", "2a", 0, 0, 0], ["V", "4i", 0.2572, 0, 0.2925], ["S", "4i", 0.1232, 0, 0.4636], ["S", "4i", 0.3583, 0, 0.0146]], "relaxed_in": "r²SCAN", "before_relaxation": {"source": "a calculated one from the Alexandria database", "space_group": "C2/m", "cell": {"a": 12.188, "b": 3.162, "c": 5.804, "beta": 115.89}, "sites": [["Mn", "2a", 0, 0, 0], ["V", "4i", 0.2598, 0, 0.3156], ["S", "4i", 0.1027, 0, 0.4343], ["S", "4i", 0.3636, 0, 0.0253]]}}, "notes_on_the_results": {"notes": ["Through its 6 S, Mn shares faces with 2 V, edges with 2 Mn, and corners with 12 V. Through its 6 S, V shares a face with 1 Mn, edges with 6 V, and corners with 6 Mn.", "The formation energy is relative to antiferromagnetic δ-Mn (lower in r²SCAN than its usual form), bcc V and orthorhombic S₈.", "The MnS in the mixture lies 45 meV per atom below its usual form, which is in space group Fm-3m (COD 9008675).", "Another structure of this formula, one built by analogy with a form of MnCr₂S₄, in space group Cm, lies 38 meV per atom above the crystal.", "The relaxed crystal is itself among the listed phases, one built by analogy.", "The band gap is indirect, from a point near k = (1, 0.21, 0) to the zone-boundary point k = (1, 0, 0). Both edges of the gap belong to the minority spin. The least direct gap within one spin lies at a point near k = (1, 0.16, 0). Here k is in the reciprocal axes of the conventional cell.", "Calculated moments can open a gap as narrow as this crystal's in one that is really a metal, as r²SCAN's do in TaSe₂, though a real gap may also be wider."]}, "run_times": {"relaxation_and_ground_state": ["The learned potential PET-OMat, first guess at the structure, which DFT may not use (7 atoms): 7 s on 4 vCPUs (AMD EPYC).", "r²SCAN single point (7 atoms, 80 k-points, spin-polarised): 9 s on 4 vCPUs (AMD EPYC).", "r²SCAN single point, 36 runs (spin-polarised): from 4 s (7 atoms, 432 k-points, light settings) to 24 s (7 atoms, 864 k-points) on 16 vCPUs (AMD EPYC), summing to 6.2 min.", "r²SCAN relaxation, 9 runs (spin-polarised): from 11 s (7 atoms, 160 k-points, 6 steps) to 37 s (14 atoms, 210 k-points, 9 steps) on 16 vCPUs (AMD EPYC), summing to 3.2 min.", "r²SCAN relaxation (7 atoms, 384 k-points, spin-polarised, 9 steps): 4.0 min on 16 vCPUs (AMD EPYC).", "r²SCAN single point (7 atoms, 384 k-points, spin-polarised): 45 s on 16 vCPUs (AMD EPYC).", "r²SCAN single point with band energies, 3 runs (7 atoms, 384 k-points, spin-polarised): from 8 s (bands at 44 k-points) to 12 s (bands at 28 k-points) on 16 vCPUs (AMD EPYC), summing to 31 s.", "Together these used 3.9 vCPU-hours."]}}